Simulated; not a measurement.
{"formula": "BaCuP", "space_group": "Cmcm", "property": "Bader charges", "method": {"name": "r²SCAN+rVV10, with Bader's analysis of the density", "program": "our DFT code", "known_error": "In our tests on over 100 crystals, our DFT code's and VASP's mean charges of an element differed by 0.01 e in the median, and by about 0.3 e at most, in perchlorates, where our DFT code's match a calculation with all the electrons."}, "notes": ["A Bader charge is not an oxidation state: in a salt it's usually smaller, and in an alloy it also counts how the atoms share the space.", "Our own script averages the atoms' charges, and gives any maximum of the density on a bond between two like atoms of a non-metal or metalloid to those atoms.", "Electrons between the atoms, as in an electride, count as an atom's unless the density has a maximum there."], "caution": "The crystal's structure or ground state is in some doubt; see the notes after the results.", "structure": {"cell": {"a": 4.781, "b": 14.24, "c": 4.849}, "sites": [["Ba", "4c", 0, 0.3546, 0.25], ["Cu", "4a", 0, 0, 0], ["P", "4c", 0, 0.1297, 0.25]], "relaxed_in": "r²SCAN+rVV10", "starting_structure": "a calculated one from the Alexandria database"}, "values": {"mean_charges_e": {"Ba": 1.38, "Cu": -0.08, "P": -1.3}, "mean_basin_volumes_Å3": {"Ba": 29.3, "Cu": 18.1, "P": 35.0}}, "ground_state": {"method": "r²SCAN+rVV10", "program": "our DFT code", "energy_above_hull_meV_per_atom": 29, "magnetic_order": "none"}, "notes_on_the_results": {"notes": ["The remaining notes are on the crystal's structure and ground state.", "The crystal lies 29 meV per atom above another structure of this formula, one from the Materials Project in space group P6_3/mmc.", "The ground state's bands, in r²SCAN+rVV10, touch or overlap only slightly, and that functional can close a real gap."]}, "run_times": {"this_property": ["Our DFT code, r²SCAN+rVV10 single point with Bader charges (6 atoms, 540 k-points): 23 s on 4 vCPUs (AMD EPYC)."]}}